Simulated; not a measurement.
{"formula": "Tm2Fe2Si2C", "space_group": "C2/m", "property": "electron–phonon coupling and superconductivity", "method": {"name": "An attempt at harmonic phonons and their coupling to the electrons by linear response in r²SCAN, without spin–orbit coupling, and then at the isotropic Eliashberg equations, with an assumed μ* of 0.13, the conventional value (arXiv:cond-mat/9604124), which we take at the phonons' root mean square energy", "program": "our DFT code", "known_error": "In our tests on 39 superconductors it gave 0.3 to 5.5 times the measured transition temperature, and typically 1.3 times, on 20 its λ was typically 1.5 times the value inferred from experiment, and a few metals that hardly superconduct, or don't, got transitions of up to 12 K, but no crystal in those tests has 4f moments."}, "notes": ["With an eighth of the points on the mesh for the Fermi surface, λ comes out within 1%. The full mesh's density of states is within 3% of the converged one. The phonons' own mesh wasn't refined. At q = (0, 0, 0.5), q = (0.5, 0.5, 0) and q = (1, 0, −0.5) in the reciprocal axes of the cell that is given, where a distortion would double the primitive cell, the phonons are merely interpolated, so an instability there could be missed.", "The 4f moments of Tm, which would break the pairs and could remove any transition, are left out.", "The remaining notes are on the crystal's structure and ground state.", "Tm is calculated as trivalent, with its 4f electrons held in the core, so their moment and levels are left out. Its PAW file is pslibrary's, regenerated with an added f projector that was set by agreement with VASP.", "r²SCAN can give a metal moments that are too large, or that the real one lacks, and can choose the wrong order."], "caution": "Some of these results are doubtful; see the notes after them.", "values": {"electron_phonon_coupling_lambda": null, "superconducting_temperature_without_4f_moments_K": null}, "structure": {"cell": {"a": 10.448, "b": 3.883, "c": 6.676, "beta": 129.17}, "sites": [["Tm", "4i", 0.4416, 0, 0.1745], ["Fe", "4i", 0.2024, 0, 0.3048], ["Si", "4i", 0.1565, 0, 0.6047], ["C", "2a", 0, 0, 0]], "relaxed_in": "r²SCAN", "starting_structure": "a calculated one from the Materials Project"}, "ground_state": {"method": "r²SCAN", "program": "our DFT code", "energy_above_hull_meV_per_atom": 0, "magnetic_order_without_4f_moments": "antiferromagnetic"}, "notes_on_the_results": {"notes": ["No value is given. The ground state has moments, which a run in PBEsol didn't keep, and this calculation is of the crystal without them.", "The run's numbers follow all the same. They may be far off.", "Our DFT code relaxed the crystal again in r²SCAN, where its volume is 2.1% smaller. Linear response gave its harmonic phonons and their coupling to the electrons, on a mesh that stands for a supercell 11 Å wide. The electrons' smearing of 0.4 eV, with which the phonons were calculated, can hide a weak charge-density wave. For the sums over the Fermi surface, the phonons and their coupling were interpolated onto a much denser mesh.", "Coupling: λ = 0.29, with 0.41 states per eV per atom at r²SCAN's Fermi level. The phonons that couple have a logarithmic mean of 26.9 meV and a root mean square of 36.2 meV, so λ⟨ω²⟩ = 381 meV². That product goes inversely as the mass of the atoms that move, so it weighs light atoms most, and compares the strength of scattering only between crystals of like masses. The highest phonon is 112.6 meV.", "Phonons under 27.7 meV give half of λ. By wavevector, the 36% of the zone that couples most strongly gives half. The three lowest of the 21 branches give 17%. By the atoms that move, Tm gives 0.08, Fe gives 0.09, Si gives 0.09 and C gives 0.02.", "Transition: the isotropic Eliashberg equations give none down to 0.1 K with an assumed repulsion of μ* = 0.13, or even 0.10.", "The coupling makes the electrons 1 + λ = 1.29 times as heavy, and with that their heat capacity over the temperature is γ = 8.79 mJ/(mol K²) per formula unit. The bands alone give a plasma energy of E = 2.5 eV and a Fermi speed of v = 0.29 × 10⁶ m/s, in the mean over directions. With no isotropic transition, no gap, penetration depth or coherence length is given.", "The remaining notes are on the crystal's structure and ground state.", "In its magnetic order, a distortion shifts atoms by up to 0.01 Å, which is averaged out in the structure that is given."]}, "run_times": {"this_property": ["Our DFT code, r²SCAN single point, 2 runs (7 atoms): 9 s (96 k-points) and 42 s (864 k-points) on 4 vCPUs (Intel Xeon).", "Our DFT code, r²SCAN relaxation (7 atoms, 360 k-points, 6 steps): 6 s on 16 vCPUs (AMD EPYC).", "Our DFT code, r²SCAN DFPT electron–phonon coupling with its ground state, Boltzmann resistivity and Eliashberg equations (7 atoms, 432 k-points, 16-point q-mesh, 8,192-point fine k- and q-mesh): 2.0 h on 60 vCPUs (AMD EPYC).", "Together these used 120 vCPU-hours."]}}